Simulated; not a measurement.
{"formula": "Y3BiO7", "space_group": "Cmcm", "property": "electronic permittivity and Born charges", "method": {"name": "HSE06 perturbation theory, with the ions held, on the structure from r²SCAN", "program": "dft", "known_error": "In our tests of HSE06 on 19 crystals without moments, the electronic permittivity was typically 2% from the measured one, and at worst 35% too low."}, "notes": ["Those differ slightly, which adds to the error of any difference between the runs, and can by itself fail a check.", "The indices and the reflectance, at normal incidence, hold well below the gap and above the vibrations, and the polarisability is by Clausius and Mossotti's relation. A single permittivity is a mean over directions, and the single index and the reflectance follow from the mean electronic permittivity. The principal indices are listed lowest first, and the birefringence is their spread.", "Tensors have x along a and y in the plane of a and b, and a Born tensor is that of the atom at its site's listed position, with a row for each direction of the field. An element's sites are numbered in the structure's order.", "The structure's stability wasn't tested in HSE06.", "The values leave out spin–orbit coupling.", "The remaining notes are on the crystal's structure and ground state.", "The gap in r²SCAN is typically 20 to 30% too narrow, by our tests."], "caution": "Some of these results are doubtful; see the notes after them.", "structure": {"cell": {"a": 7.518, "b": 10.638, "c": 7.605}, "sites": [["Y", "4a", 0, 0, 0], ["Y", "8g", 0.2339, 0.2644, 0.25], ["Bi", "4b", 0, 0.5, 0], ["O", "4c", 0, 0.1372, 0.25], ["O", "4c", 0, 0.4169, 0.25], ["O", "4c", 0, 0.8689, 0.25], ["O", "16h", 0.2073, 0.3736, 0.53]], "relaxed_in": "r²SCAN", "starting_structure": "a calculated one from the Alexandria database"}, "values": {"electronic_permittivity": 4.15, "refractive_index": 2.04, "principal_refractive_indices": [2.009, 2.043, 2.061], "birefringence": 0.052, "reflectance_below_the_gap": 0.117, "electronic_polarisability_Å3_per_formula_unit": 18.6, "electronic_permittivity_tensor": [[4.25, 0, 0], [0, 4.17, 0], [0, 0, 4.04]], "born_charges_e": [{"site": "Y1", "mean": 3.87, "tensor": [[3.98, 0, 0], [0, 3.45, 0.09], [0, 0.04, 4.16]]}, {"site": "Y2", "mean": 3.87, "tensor": [[3.68, -0.11, 0], [0.27, 4.22, 0], [0, 0, 3.71]]}, {"site": "Bi", "mean": 4.82, "tensor": [[4.82, 0, 0], [0, 4.64, -0.25], [0, -1.0, 5.0]]}, {"site": "O1", "mean": -2.64, "tensor": [[-2.84, 0, 0], [0, -2.68, 0], [0, 0, -2.41]]}, {"site": "O2", "mean": -2.32, "tensor": [[-1.71, 0, 0], [0, -2.11, 0], [0, 0, -3.14]]}, {"site": "O3", "mean": -2.56, "tensor": [[-2.83, 0, 0], [0, -2.39, 0], [0, 0, -2.47]]}, {"site": "O4", "mean": -2.22, "tensor": [[-2.19, 0.47, -0.09], [0.39, -2.34, 0.18], [-0.21, 0.26, -2.14]]}]}, "ground_state": {"method": "r²SCAN", "program": "dft", "energy_above_hull_meV_per_atom": 11, "magnetic_order": "none"}, "notes_on_the_results": {"notes": ["The field's k-mesh was a little too coarse. So HSE06's response is corrected by two thirds of the change that r²SCAN shows from that mesh to a converged one, since HSE06's electronic permittivity changed by about that share in our tests. Uncorrected, the mean electronic permittivity is 4.11.", "The remaining notes are on the crystal's structure and ground state.", "The crystal lies 11 meV per atom above another structure of this formula, one built by analogy with a form of Tb₃SbO₇, in space group P-1."]}, "run_times": {"this_property": ["HSE06 single point (22 atoms, 16 k-points): 17 s on 16 vCPUs (AMD EPYC).", "HSE06 DFPT permittivity and Born charges with their ground state (22 atoms, 16 k-points): 12 min on 16 vCPUs (AMD EPYC).", "r²SCAN DFPT permittivity and Born charges with their ground state (22 atoms, 16 k-points): 56 s on 16 vCPUs (AMD EPYC).", "r²SCAN DFPT permittivity and Born charges with their ground state (22 atoms, 48 k-points, further k-points of its own for the field's response): 32 s on 16 vCPUs (AMD EPYC).", "Together these used 3.8 vCPU-hours."]}}